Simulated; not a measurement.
{"step": "SiI2N(C(CH3)(NCH3))(CH3)* → SiIN(C(CH3)(NCH3))(CH3)* + I*", "face": "CsCl-type RuSi(110)", "about": "Part of a network of reactions for the thermal atomic layer deposition of RuSi on itself. The slab was cut from the crystal at rev-vdW-DF2's lattice (a = 2.931 Å), and is 6.3 Å thick, with its lowest 50% of atoms held and Ru and Si outermost. In rev-vdW-DF2 it had the lowest surface energy of 8 endings of 5 low-index faces that aren't polar, each in its smallest cell, at chemical potentials midway between those of the film's equilibria with its two neighbouring solids. In rev-vdW-DF2's tests of this slab with Cl, CO and an adatom, a finer k-mesh than the energies' moved an energy of adsorption by up to 0.03 eV (1.5%), a wider cell (where the site was the same) by 0.02 eV (1.1%), and more held layers by 0.04 eV (2.2%), where the percentages are of those energies' mean size. The film is taken to be this form of the crystal, though it may grow in another, or be amorphous.", "method": "Plane-wave PAW DFT in our DFT code. rev-vdW-DF2 made the structures and vibrations, from starts that learned potentials proposed, and r²SCAN+rVV10, optB88-vdW and RPBE are single points on those structures. optB88-vdW is close kin to rev-vdW-DF2, so their agreement shows little, and RPBE has no dispersion, so it binds large fragments too weakly. A star marks what is adsorbed. Each fragment is alone in its cell on a clean face, where a film that grows is crowded and rough. Energies are electronic, with no zero-point energy unless they say so. The slab is Ru32Si32, with its lowest 32 atoms held, in a cell of 0.97 nm² by 25 Å, with a dipole correction. Its k-mesh is 2×2 shifted for structures and 3×3 for energies, which are extrapolated from a Gaussian smearing of 0.2 eV. Each energy had a search for lower electronic states. rev-vdW-DF2's also tested for a magnet, and the other methods have spin only where it found one. Wavenumbers are with the slab held still, so by the reduced mass the stretch of a bond to one of its atoms is too low, by up to about half where that atom is much the lighter. Reactants and products are each at their lowest found, and apart, from runs that aren't among those timed here. Atoms count as bonded within 1.22 times the sum of their covalent radii plus 0.1 Å, and hollows of different stacking aren't told apart.", "search": "The learned potential PET-MAD began 18 scans and 40 guesses with the bonds half made, and refined the lowest, which it also tried at 24 other places. Another learned potential climbed from 32 copies of the lowest tops. DFT tried 4 of the lowest paths, and a lower one may exist. Moves between sites and conformers are taken to be faster than the step. One calculator jumped between all these structures, which is the likely cause of any warning on its trajectory's energy.", "known_errors": ["Against 15 barriers of small molecules on Ru, Rh, Ir and NiAl, derived from measurements (three are those of functionals that match molecular beams, one of them RPBE), the mean absolute error was 0.41 eV (46% of the mean size) in rev-vdW-DF2, 0.50 (55%) in r²SCAN+rVV10, 0.35 (39%) in optB88-vdW and 0.16 (18%) in RPBE. On average rev-vdW-DF2 put the 7 from the gas 0.56 eV (77%) too low, the 5 splittings on the surface 0.29 eV (31%) too low and the 3 recombinations 0.28 eV (22%) too high. In rev-vdW-DF2, 29 differences between them of over 0.2 eV (0.87 on average) were 58% off, and 86% had the right sign. So rev-vdW-DF2 missed our pass mark (0.2 eV and 25%, with differences under 50% off and 85% right in sign). RPBE met it. Trends between faces are barely tested. No measured case had a halogen, a precursor or a large ligand, or was on Mo or a silicide.", "A random 162 steps were searched again on PET-MAD alone, about three times as hard and from another seed. In rev-vdW-DF2 its top was over 0.1 eV lower (about 14% of a typical barrier) in 24, and that much higher in 11. Only 10 of the lower ones were converged saddles that lead to the products, and those were at most 0.5 eV lower.", "As a test of the program alone, VASP made r²SCAN+rVV10 single points on the same structures for 1099 steps of smaller fragments without spin. Its barriers differed from our DFT code's by a mean 0.004 eV (0.6% of their mean size), and by at most 0.03."], "outcome": "The top is a saddle that was converged on DFT's forces, with a negative curvature along its mode. DFT relaxations from its two sides gave the structures before and after it. Those could stop at 0.05 eV/Å, so either may be a shelf and no true minimum.", "top_above_the_reactants_eV": {"r²SCAN+rVV10": 0.3, "optB88-vdW": 0.35, "RPBE": 0.38}, "reaction_energy_eV": {"rev-vdW-DF2": -0.4, "r²SCAN+rVV10": -0.42, "optB88-vdW": -0.32, "RPBE": -0.55, "range": "0.23 eV, 54% of their mean size (0.10 eV without RPBE)", "signs": "agree"}, "rates": {"about": "By transition-state theory, at kT/h over the highest in free energy of the top and the two sides, with no tunnelling, diffusion or count of equivalent paths. Where two fragments meet, a constant is per site, and is to be multiplied by both coverages. The adsorbate's atoms vibrate harmonically on a rigid slab, with imaginary modes and those under 50 cm⁻¹ raised to that, which understates the entropy of what is loosely bound.", "°C": [200, 300, 400], "forward": {"rev-vdW-DF2_zero_point_change_to_the_top_eV": -0.01, "rev-vdW-DF2_prefactor_over_the_top_at_300_°C_per_s": "3.4e+12", "log10_rate_constant_per_s": {"rev-vdW-DF2": [9.9, 10.4, 10.7], "r²SCAN+rVV10": [9.5, 10.1, 10.4], "optB88-vdW": [9.0, 9.6, 10.1], "RPBE": [8.7, 9.3, 9.8], "range": [1.2, 1.1, 0.9], "range_without_RPBE": [0.9, 0.8, 0.6]}}, "backward": {"rev-vdW-DF2_zero_point_change_to_the_top_eV": -0.02, "rev-vdW-DF2_prefactor_over_the_top_at_300_°C_per_s": "2.4e+12", "log10_rate_constant_per_s": {"rev-vdW-DF2": [5.6, 6.8, 7.7], "r²SCAN+rVV10": [5.0, 6.3, 7.2], "optB88-vdW": [5.5, 6.7, 7.6], "RPBE": [2.7, 4.4, 5.6], "range": [2.9, 2.4, 2.1], "range_without_RPBE": [0.6, 0.5, 0.5]}}}, "in_rev-vdW-DF2": {"apart": {"SiI2N(C(CH3)(NCH3))(CH3)*": "N to 1 Si; Si to 1 Ru; I to 1 Ru", "SiIN(C(CH3)(NCH3))(CH3)*": "N to 1 Si; Si to 2 Ru and 1 Si", "I*": "I to 2 Ru"}, "along_the_path": {"before": {"eV_against_the_top_on_the_structures_mesh": -0.25, "parting_Si16–I17_Å": 2.84, "bonded": "N to 1 Si; Si to 1 Ru; I to 1 Ru"}, "top": {"eV_against_the_top_on_the_structures_mesh": 0.0, "parting_Si16–I17_Å": 3.5, "bonded": "N to 1 Si; Si to 2 Ru and 1 Si; I to 2 Ru"}, "after": {"eV_against_the_top_on_the_structures_mesh": -0.08, "parting_Si16–I17_Å": 3.89, "bonded": "N to 1 Si; N to 1 Ru; Si to 2 Ru and 1 Si; I to 2 Ru and 1 Si"}}, "at_the_top": {"bonds_to_the_slab_Å": {"N5–Si(s)": [1.93], "Si16–Ru(s)": [2.28, 2.99], "Si16–Si(s)": [2.69], "I17–Ru(s)": [2.8, 2.98]}, "own_bonds_Å": {"C1–N5": 1.47, "N5–C6": 1.32, "C6–C7": 1.49, "C6–N11": 1.38, "N11–C12": 1.48, "N11–Si16": 1.86, "Si16–I18": 2.56}, "bader_charge_e": -0.36, "bader_charges_e": {"C1": 0.31, "N5": -1.37, "C6": 0.98, "C7": 0.01, "N11": -1.37, "C12": 0.3, "Si16": 1.22, "I17": -0.28, "I18": -0.46}, "work_function_eV": {"clean": 5.14, "with_it": 4.0}, "d_band_centre_of_the_bonded_atoms_when_clean_eV": -1.33, "largest_move_of_a_slab_atom_Å": 0.56, "wavenumbers_cm-1": "14 25 38 42 53 63 78 98 105 121 143 159 171 206 225 256 285 310 320 383 392 446 525 534 632 813 939 992 1021 1085 1095 1114 1133 1149 1309 1352 1374 1402 1408 1411 1426 1434 1445 1449 1521 2913 2930 2945 2975 2993 3003 3010 3039 3075", "structure_Å": "C1 0.00 0.00 3.15; H2 -0.32 -0.08 4.20; H3 1.08 0.22 3.09; H4 -0.17 -0.96 2.64; N5 -0.80 1.01 2.45; C6 -1.05 2.17 3.03; C7 -0.22 2.70 4.15; H8 -0.82 2.81 5.07; H9 0.15 3.71 3.88; H10 0.64 2.06 4.35; N11 -2.09 2.92 2.52; C12 -2.35 4.22 3.16; H13 -2.58 4.10 4.23; H14 -3.21 4.69 2.67; H15 -1.48 4.89 3.04; Si16 -3.54 1.89 1.99; I17 -6.14 4.20 2.41; I18 -4.19 0.92 4.27; Si(s) -1.08 0.77 0.56; Si(s) -4.42 3.28 -0.14; Ru(s) -3.53 0.86 -0.05; Ru(s) -1.84 3.23 -0.08; Ru(s) -5.30 5.62 -0.08; Ru(s) -6.95 3.28 -0.10"}}, "doubts": ["Some of these results are doubtful; see the notes after them."], "notes_on_the_results": {"doubts": ["On a rigid slab the saddle has no imaginary mode, so its lowest one is left out of the rates."]}, "run_times": ["a search for a fragment's poses with the learned potential PET-MAD (82 atoms): 608 s on 16 vCPUs (AMD EPYC).", "a search for a step's saddles with the learned potential PET-MAD (82 atoms): 983 s on 16 vCPUs (Intel Xeon).", "rev-vdW-DF2 search for a saddle and its ends in our DFT code, with the learned potential PET-MAD choosing the steps, 2 runs (82 atoms): 529 to 884 s each on 16 vCPUs (AMD EPYC, Intel Xeon).", "rev-vdW-DF2 relaxation of a slab in our DFT code (64 atoms): 22 s on 16 vCPUs (AMD EPYC).", "rev-vdW-DF2 single point on a slab in our DFT code, with a search for lower electronic states, 3 runs (64 to 82 atoms): 13 to 410 s each on 16 vCPUs (AMD EPYC, Intel Xeon).", "r²SCAN+rVV10 single point on a slab in our DFT code, with a search for lower electronic states, 2 runs (64 to 82 atoms): 79 to 119 s each on 16 vCPUs (AMD EPYC).", "optB88-vdW single point on a slab in our DFT code, with a search for lower electronic states, 2 runs (64 to 82 atoms): 22 to 37 s each on 16 vCPUs (AMD EPYC).", "RPBE single point on a slab in our DFT code, with a search for lower electronic states, 2 runs (64 to 82 atoms): 19 to 86 s each on 16 vCPUs (AMD EPYC, Intel Xeon).", "searches for saddles and their ends with a learned potential, and not DFT (82 atoms): 25 s on one shared H100.", "rev-vdW-DF2 force constants of an adsorbate by finite differences in our DFT code, 3 runs (82 atoms): 418 to 615 s each on 16 vCPUs (AMD EPYC, Intel Xeon)."]}